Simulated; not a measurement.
{"formula": "BaWF5", "space_group": "C2/c", "property": "band gap and magnetic moments under pressure", "method": {"name": "r²SCAN+U (U = 3 eV on W), from cells of slightly less and more volume with the shape and atoms relaxed, at 0 K", "program": "dft", "known_error": "In our tests of r²SCAN on nine mostly stiff crystals without moments, the gap's dE/d ln V was on average 1.0 eV from the measured one and its dE/dP 7 meV per GPa, though a soft crystal's error per GPa can be many times that, and those tests say nothing of a magnet's slopes."}, "notes": ["The slopes leave out spin–orbit coupling, which can change them.", "The remaining notes are on the crystal's structure and ground state.", "The gap in r²SCAN+U may be too narrow, but a U on Mo or W can also open a gap in a crystal that is really a metal.", "The magnetic orders were compared without spin–orbit coupling, which is strong on W, and can change which is lowest.", "r²SCAN+U can choose the wrong magnetic order, or give one to a crystal that really has none."], "caution": "Some of these results are doubtful; see the notes after them.", "structure": {"cell": {"a": 10.052, "b": 7.317, "c": 8.261, "beta": 114.71}, "sites": [["Ba", "4e", 0, 0.4583, 0.25], ["W", "4a", 0, 0, 0], ["F", "4e", 0, 0.0737, 0.25], ["F", "8f", 0.0097, 0.2822, 0.9743], ["F", "8f", 0.2232, 0.0234, 0.6134]], "relaxed_in": "r²SCAN+U (U = 3 eV on W)", "starting_structure": "a calculated one from the Alexandria database"}, "values": {"gap_slope_with_pressure_meV_per_GPa": null, "gap_slope_with_log_volume_eV": null, "least_direct_gap_slope_with_log_volume_eV": null, "log_moment_slope_with_log_volume": null, "hydrostatic_bulk_modulus_GPa": null}, "ground_state": {"method": "r²SCAN+U", "program": "dft", "energy_above_hull_meV_per_atom": 109, "band_gap_eV": 3.29, "band_gap_with_spin_orbit_eV": 3.26, "magnetic_order": "antiferromagnetic"}, "notes_on_the_results": {"notes": ["Under pressure the structure rearranges, with atoms moving by up to 0.15 Å, so the numbers that follow may be far off, and don't count as results. With 2% less and more volume (steps of 0.02 in ln V), and the shape and atoms relaxed, in the same magnetic order, the pressure changes by +0.85 and −1.12 GPa, which is a bulk modulus of 49.3 GPa. Each 1% of volume changes a by 0.15%, b by 0.42% and c by 0.26%, and the angles too. The r²SCAN+U gap changes by +31 meV when squeezed and by −14 meV when stretched. Those make no single slope. The squeezed side alone gives a dE/d ln V of −1.56 eV and the stretched side −0.68, and neither counts as a result. The least direct gap changes by +33 meV when squeezed and by −15 meV when stretched. Those make no single slope. The squeezed side alone gives a dE/d ln V of −1.67 eV and the stretched side −0.76, and neither counts as a result. The integral of the spin density's size, which is 0.43 μB per atom, changes by −0.09% when squeezed and by +0.09% when stretched, so d ln m/d ln V is 0.05.", "The remaining notes are on the crystal's structure and ground state.", "Another structure of this formula, one built by analogy with a form of BaCrF₅, in space group P2_12_12_1, lies 48 meV per atom below the crystal.", "The lowest calculated mixture of competing phases rests on the fitted energy of W, with which that metal's compounds are usually off by 0.1 eV for each of its atoms, and seldom by over 0.3. Alloys and other metal-rich compounds of W are left out in r²SCAN+U, and one of them might lower the mixture."]}, "run_times": {"this_property": ["r²SCAN+U relaxation in a fixed cell, 9 runs (14 atoms, 144 k-points, spin-polarised): from 40 s (4 steps) to 58 s (6 steps) on 16 vCPUs (AMD EPYC), summing to 7.0 min.", "r²SCAN+U single point with band energies, 3 runs (14 atoms, 144 k-points, spin-polarised): from 17 s (bands at 66 k-points) to 34 s (bands at 94 k-points) on 16 vCPUs (AMD EPYC), summing to 84 s.", "Together these used 2.2 vCPU-hours."]}}